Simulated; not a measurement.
{"formula": "Ti5IrGa2", "space_group": "I4/mmm", "property": "plasma frequency and Fermi velocity", "method": {"name": "r²SCAN", "program": "The DFT code and BoltzTraP2 26.3.1", "known_error": "In our tests on 28 metals, its plasma frequencies missed the measured ones by 13% in the median and were mostly too high, most of all in the magnets Fe and FeSn, at 1.7 and 2.6 times the measured."}, "notes": ["BoltzTraP2 interpolated the bands from 1690 irreducible k-points. The sums over the Fermi surface are at 300 K, without spin–orbit coupling, averaged over magnetic domains. The plasma frequency is Drude's, unscreened. All electrons are taken to have one mean free path λ, which isn't calculated. Correlations that make electrons heavier are left out.", "These are the figures of the magnetic order that is given, and can change much with that order."], "caution": "The crystal's structure or ground state is in some doubt; see the notes after the results.", "structure": {"cell": {"a": 4.539, "c": 12.017}, "sites": [["Ti", "2a", 0, 0, 0], ["Ti", "8g", 0, 0.5, 0.1216], ["Ir", "2b", 0, 0, 0.5], ["Ga", "4e", 0, 0, 0.2456]], "relaxed_in": "r²SCAN", "starting_structure": "a calculated one from the Alexandria database"}, "values": {"plasma_frequency_eV": 2.37, "rms_fermi_velocity_1e5_m_per_s": 2.55, "resistivity_times_mean_free_path_1e-16_ohm_m2": 23.4, "lowest_plasma_frequency_eV": 2.22, "highest_plasma_frequency_eV": 2.45, "resistivity_times_mean_free_path_along_best_axis_1e-16_ohm_m2": 22.4, "resistivity_times_mean_free_path_along_worst_axis_1e-16_ohm_m2": 25.7}, "ground_state": {"method": "r²SCAN", "program": "dft", "energy_above_hull_meV_per_atom": 74, "magnetic_order": "antiferromagnetic", "kind_of_order_is_decided_in_this_method": false}, "notes_on_the_results": {"notes": ["The plasma frequency is 2.45 eV in the ab plane and 2.22 along c, with a root mean square of 2.37. On their own k-mesh, these sums have 0.51 states per eV and atom at the Fermi level.", "The resistivity times λ is 22.4 × 10⁻¹⁶ Ω m² in the ab plane and 25.7 along c, with a harmonic mean of 23.4.", "The remaining notes are on the crystal's structure and ground state.", "The magnetic order is undecided, since the lowest states are too close to rank with confidence. Only some starts reach its moments, and DFT often gives such a metal moments that the real one lacks, so this one's may not be real."]}, "run_times": {"this_property": ["r²SCAN single point with band energies, 10 runs (16 atoms, 400 k-points, spin-polarised): from 73 s (bands at 262 k-points) to 2.1 min (bands at 320 k-points) on 16 vCPUs, summing to 17 min.", "BoltzTraP2, band interpolation and Boltzmann transport, 4 runs (16 atoms, 20 bands): from 6 s (86 irreducible k-points) to 25 s (1,690 irreducible k-points) on 4 vCPUs (AMD EPYC), summing to 51 s.", "Together these used 4.5 vCPU-hours."]}}